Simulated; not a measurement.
{"formula": "YSbO4", "space_group": "C2/c", "property": "electronic permittivity and Born charges", "method": {"name": "HSE06 perturbation theory, with the ions held, on the structure from r²SCAN", "program": "dft", "known_error": "In our tests of HSE06 on 19 crystals without moments, the electronic permittivity was typically 2% from the measured one, and at worst 35% too low."}, "notes": ["The indices and the reflectance, at normal incidence, hold well below the gap and above the vibrations, and the polarisability is by Clausius and Mossotti's relation. A single permittivity is a mean over directions, and the single index and the reflectance follow from the mean electronic permittivity. The principal indices are listed lowest first, and the birefringence is their spread.", "Tensors have x along a and y in the plane of a and b, and a Born tensor is that of the atom at its site's listed position, with a row for each direction of the field. An element's sites are numbered in the structure's order.", "The structure's stability wasn't tested in HSE06.", "The values leave out spin–orbit coupling.", "The remaining notes are on the crystal's structure and ground state.", "The gap in r²SCAN is typically 20 to 30% too narrow, by our tests."], "caution": "The crystal's structure or ground state is in some doubt; see the notes after the results.", "values": {"electronic_permittivity": 3.86, "refractive_index": 1.96, "principal_refractive_indices": [1.928, 1.945, 2.018], "birefringence": 0.09, "reflectance_below_the_gap": 0.106, "electronic_polarisability_Å3_per_formula_unit": 8.67, "electronic_permittivity_tensor": [[3.99, 0, -0.15], [0, 3.78, 0], [-0.15, 0, 3.8]], "born_charges_e": [{"site": "Y", "mean": 3.93, "tensor": [[4.17, 0, 0.33], [0, 3.68, 0], [0.52, 0, 3.95]]}, {"site": "Sb", "mean": 4.67, "tensor": [[4.83, 0, -0.64], [0, 4.76, 0], [-0.89, 0, 4.41]]}, {"site": "O1", "mean": -2.13, "tensor": [[-2.51, 0.24, 0.13], [0.38, -2.18, -0.46], [0.07, -0.35, -1.69]]}, {"site": "O2", "mean": -2.17, "tensor": [[-1.99, 0.18, 0.02], [0.26, -2.04, 0.02], [0.12, -0.13, -2.49]]}]}, "structure": {"cell": {"a": 6.941, "b": 10.93, "c": 5.039, "beta": 128.88}, "sites": [["Y", "4e", 0, 0.1414, 0.25], ["Sb", "4e", 0, 0.593, 0.25], ["O", "8f", 0.1591, 0.2901, 0.6628], ["O", "8f", 0.2316, 0.4682, 0.2291]], "relaxed_in": "r²SCAN", "starting_structure": "a calculated one from the Open Quantum Materials Database"}, "ground_state": {"method": "r²SCAN", "program": "dft", "energy_above_hull_meV_per_atom": 41, "magnetic_order": "none"}, "notes_on_the_results": {"notes": ["The remaining notes are on the crystal's structure and ground state.", "The crystal lies 41 meV per atom above another structure of this formula, one from the Materials Project in space group P-1."]}, "run_times": {"this_property": ["HSE06 single point (12 atoms, 3×3×3 k-mesh): 5 s on 16 vCPUs (AMD EPYC).", "HSE06 DFPT permittivity and Born charges with their ground state (12 atoms, 3×3×3 k-mesh, further k-points of its own for the field's response): 21 s on 16 vCPUs (AMD EPYC).", "Together these used 6.9 vCPU-minutes."]}}